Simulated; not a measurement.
{"formula": "Ag2ZrIn", "space_group": "Fm-3m", "property": "plasma frequency and Fermi velocity", "method": {"name": "r²SCAN", "program": "The DFT code and BoltzTraP2 26.3.1", "known_error": "In our tests on 28 metals, its plasma frequencies missed the measured ones by 13% in the median and were mostly too high, most of all in the magnets Fe and FeSn, at 1.7 and 2.6 times the measured."}, "notes": ["BoltzTraP2 interpolated the bands from 220 irreducible k-points. The sums over the Fermi surface are at 300 K, without spin–orbit coupling. The plasma frequency is Drude's, unscreened. All electrons are taken to have one mean free path λ, which isn't calculated. Correlations that make electrons heavier are left out."], "structure": {"cell": {"a": 6.758}, "sites": [["Ag", "8c", 0.25, 0.25, 0.25], ["Zr", "4a", 0, 0, 0], ["In", "4b", 0.5, 0.5, 0.5]], "relaxed_in": "r²SCAN", "starting_structure": "a calculated one from the Alexandria database"}, "values": {"plasma_frequency_eV": 4.86, "rms_fermi_velocity_1e5_m_per_s": 7.0, "resistivity_times_mean_free_path_1e-16_ohm_m2": 14.6}, "ground_state": {"method": "r²SCAN", "program": "dft", "energy_above_hull_meV_per_atom": 60, "magnetic_order": "none"}, "notes_on_the_results": {"notes": ["On their own k-mesh, these sums have 0.36 states per eV and atom at the Fermi level."]}, "run_times": {"this_property": ["r²SCAN single point with band energies, 5 runs (4 atoms, 8×8×8 k-mesh): from 5 s (bands at 45 k-points) to 11 s (bands at 320 k-points) on 4 vCPUs (AMD EPYC), summing to 39 s.", "BoltzTraP2, band interpolation and Boltzmann transport, 3 runs (4 atoms, 3 bands): from 8 s (45 irreducible k-points) to 10 s (220 irreducible k-points) on 4 vCPUs (AMD EPYC), summing to 27 s.", "Together these used 4.4 vCPU-minutes."]}}